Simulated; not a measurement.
{"formula": "NaBiGe2Cl8", "space_group": "P-1", "property": "refractive index and optical absorption", "method": {"name": "r²SCAN+rVV10 by independent particles, moved to HSE06's gap, without excitons, local fields, phonons or spin–orbit coupling", "program": "dft", "known_error": "In our tests on 54 crystals with direct gaps over 1.2 eV, it missed the refractive index measured below the gap by 3% on average, while Abbe numbers were about a quarter too high, and absorption near the edge was often only half the measured."}, "notes": ["The onsets share the error of HSE06's gap. In our tests on 56 compounds of Tl, Pb or Bi, HSE06 without spin–orbit coupling missed the measured gap by 0.5 eV on average, and was usually too wide.", "Coordinates of k are in the reciprocal axes of the conventional cell.", "The remaining notes are on the crystal's structure and ground state.", "Without spin–orbit coupling, the gap in r²SCAN+rVV10 of a compound of Pb, Bi or Po can be far wider than the real one, as it is in PbTe and Bi₂Te₃.", "With spin–orbit coupling a gap in r²SCAN+rVV10 is usually too narrow, so it needn't be nearer the real one than the gap without."], "caution": "Some of these results are doubtful; see the notes after them.", "values": {"refractive_index_at_long_wavelengths": 2.06, "electronic_permittivity": 4.24, "refractive_index_at_589_nm": 2.16, "refractive_index_at_589_nm_by_polarisation": {"at 47° from a": 2.08, "at 37° from c": 2.19, "at 36° from b": 2.21}, "birefringence_at_long_wavelengths": 0.093, "birefringence_at_589_nm": 0.129, "abbe_number": 14, "onset_of_direct_absorption_at_1_per_μm_eV": 3.7, "onset_above_band_gap_eV": 0.3, "onset_of_direct_absorption_at_10_per_μm_eV": 3.75, "direct_absorption_at_589_nm_per_μm": 0, "efficiency_of_an_ideal_solar_cell_0.5_μm_thick_by_direct_absorption_percent": 0.5}, "structure": {"cell": {"a": 6.021, "b": 6.591, "c": 8.251, "alpha": 89.21, "beta": 89.78, "gamma": 88.55}, "sites": [["Na", "1a", 0, 0, 0], ["Bi", "1b", 0, 0, 0.5], ["Ge", "2i", 0.4821, 0.4691, 0.2404], ["Cl", "2i", 0.2215, 0.8147, 0.2551], ["Cl", "2i", 0.2742, 0.8729, 0.7453], ["Cl", "2i", 0.2488, 0.3395, 0.4639], ["Cl", "2i", 0.2634, 0.3446, 0.0369]], "relaxed_in": "r²SCAN+rVV10", "starting_structure": "a calculated one from the Alexandria database"}, "ground_state": {"method": "r²SCAN+rVV10", "program": "dft", "energy_above_hull_meV_per_atom": 35, "magnetic_order": "none"}, "notes_on_the_results": {"notes": ["Every transition is moved up by 0.51 eV, which makes the least direct gap 3.70 eV, as in HSE06. The band gap in HSE06 is 3.40 eV, and without phonons nothing is absorbed between the two.", "The transition across r²SCAN+rVV10's least direct gap, at a point near k = (0.02, 0.14, 0.44), is allowed: its Kane energy 2|p|²/m is 1.10 eV, as a mean over polarisations.", "The polarisations' onsets lie close together: their spread, from where one reaches 1 per μm to where all do, is 0.08 eV.", "Up to 11 eV, the mean ε₂, smoothed by 0.1 eV, has peaks of 3.6 at 3.9 eV and 7.0 at 6.1 eV.", "Spin–orbit coupling, which is left out, narrows the least direct gap by 0.86 eV, and may move the onsets by as much. A solar cell's efficiency could be far from this one."]}, "run_times": {"this_property": ["HSE06 single point with band energies (12 atoms, 36 k-points, bands at 5 k-points): 54 s on 16 vCPUs (Intel Xeon).", "r²SCAN+rVV10 single point with independent-particle optics (12 atoms, 60 k-points, 113 bands, k·p interpolation between the k-points): 45 s on 16 vCPUs (Intel Xeon).", "r²SCAN+rVV10 single point with independent-particle optics (12 atoms, 60 k-points, 1 k-point for the optics, 26 empty bands): 27 s on 16 vCPUs (Intel Xeon).", "Together these used 34 vCPU-minutes."]}}